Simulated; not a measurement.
{"formula": "Sb2(SO4)3", "space_group": "P2_1/c", "property": "band gap", "method": {"name": "HSE06, without phonons or spin–orbit coupling, but for the values that name the coupling", "program": "dft"}, "notes": ["HSE06's band edges were sought on its k-mesh, at points where the ground state's bands lie at or near their edges, and where its own levels pointed to a narrower gap. So a place that symmetry doesn't fix is usually taken from those bands, and is only rough.", "The change that spin–orbit coupling makes to the gap is from HSE06 made self-consistent with it.", "HSE06's band edges weren't searched for again with the coupling, so its gap with that may really be narrower.", "Coordinates of k are in the reciprocal axes of the conventional cell."], "caution": "The crystal's structure or ground state is in some doubt; see the notes after the results.", "values": {"band_gap_eV": 5.58, "gap_type": "indirect", "valence_top_at": "near k = (0.42, 0.47, 0.08)", "conduction_bottom_at": "Γ", "least_direct_gap_eV": 5.66, "least_direct_gap_at": "Γ", "band_gap_with_spin_orbit_eV": 5.47, "least_direct_gap_with_spin_orbit_eV": 5.55}, "structure": {"cell": {"a": 13.169, "b": 4.822, "c": 17.804, "beta": 126.43}, "sites": [["Sb", "4e", 0.1223, 0.1969, 0.4429], ["Sb", "4e", 0.3487, 0.0552, 0.7793], ["S", "4e", 0.1625, 0.6297, 0.6091], ["S", "4e", 0.1779, 0.6759, 0.3306], ["S", "4e", 0.4419, 0.0574, 0.6123], ["O", "4e", 0.0524, 0.5058, 0.5981], ["O", "4e", 0.0948, 0.5537, 0.2387], ["O", "4e", 0.1551, 0.5606, 0.3989], ["O", "4e", 0.1361, 0.5912, 0.0705], ["O", "4e", 0.1702, 0.5248, 0.8338], ["O", "4e", 0.2072, 0.057, 0.0666], ["O", "4e", 0.2712, 0.641, 0.7112], ["O", "4e", 0.3128, 0.5882, 0.3714], ["O", "4e", 0.3184, 0.0663, 0.5193], ["O", "4e", 0.4339, 0.5474, 0.1851], ["O", "4e", 0.4701, 0.1115, 0.3938], ["O", "4e", 0.4849, 0.1422, 0.1313]], "relaxed_in": "r²SCAN", "starting_structure": "a calculated one from the Open Quantum Materials Database"}, "ground_state": {"method": "r²SCAN", "program": "dft", "energy_above_hull_meV_per_atom": 0, "band_gap_eV": 4.72, "band_gap_with_spin_orbit_eV": 4.61, "magnetic_order": "none"}, "notes_on_the_results": {"notes": ["The remaining notes are on the crystal's structure and ground state.", "The ground state's band edges weren't searched for again with spin–orbit coupling, so its gap with that may be too wide."], "on_the_method": {"known_error": "In our tests on crystals other than halides to which it gave 4 to 6 eV, HSE06 missed 14 measured band gaps by 0.4 eV on average, nearly always too narrow, and 28 edges of absorption by as much, either way."}}, "run_times": {"this_property": ["HSE06 single point with band energies (68 atoms, 8 k-points, bands at 5 k-points): 78 s on 32 vCPUs (AMD EPYC).", "HSE06 single point with band energies (68 atoms, 4 k-points, bands at 1 k-point): 69 s on 16 vCPUs (AMD EPYC).", "HSE06+SOC single point with band energies (68 atoms, 4 k-points, bands at 1 k-point): 4.8 min on 32 vCPUs (AMD EPYC).", "Together these used 3.5 vCPU-hours."]}}